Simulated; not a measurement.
{"formula": "Cd3ZnTe4", "space_group": "P-43m", "property": "spin–orbit splittings at the band edges", "method": {"name": "r²SCAN with spin–orbit coupling", "program": "dft", "known_error": "In our tests on 11 semiconductors with no atom heavier than tellurium, r²SCAN's split-off energies were typically 5% under the measured ones (in Carrier and Wei, arXiv:cond-mat/0403409), while its gaps are usually too narrow, and its spin splittings have had only one test against measurement (Sakano et al., arXiv:1205.3005)."}, "notes": ["The bands, and so the gap, were made self-consistent with spin–orbit coupling, with no atom moved.", "The remaining notes are on the crystal's structure and ground state.", "The gap in r²SCAN+rVV10 is typically 20 to 30% too narrow, by our tests.", "With spin–orbit coupling a gap in r²SCAN+rVV10 is usually too narrow, so it needn't be nearer the real one than the gap without."], "values": {"r²SCAN_gap_without_the_coupling_eV": 1.33, "r²SCAN_gap_with_the_coupling_eV": 1.07, "valence_top_at": "Γ", "conduction_bottom_at": "Γ", "valence_split_off_energy_eV": 0.84, "valence_spin_splitting_meV": 0, "conduction_spin_splitting_meV": 0, "conduction_spin_splitting_coefficient_α_eV_Å": "under 0.05"}, "structure": {"cell": {"a": 6.406}, "sites": [["Cd", "3c", 0, 0.5, 0.5], ["Zn", "1a", 0, 0, 0], ["Te", "4e", 0.2393, 0.2393, 0.2393]], "relaxed_in": "r²SCAN+rVV10", "starting_structure": "a calculated one from the Alexandria database"}, "ground_state": {"method": "r²SCAN+rVV10", "program": "dft", "energy_above_hull_meV_per_atom": 8, "magnetic_order": "none"}, "notes_on_the_results": {"notes": ["Without the coupling, the valence edge at Γ is a threefold level. With it, the edge there is fourfold, counting spins, and a twofold level lies 838 meV lower, which is the split-off energy.", "Without the coupling, the conduction edge isn't a threefold level that lies clear of the other bands, so it gets no split-off energy.", "Spins at the valence edge: the band's two branches lie within 1 meV of each other. At Γ the level is fourfold, or nearly, so no one linear coefficient describes it.", "Spins at the conduction edge: the band's two branches lie within 1 meV of each other. Near Γ they have no splitting that is linear in k, or one with a coefficient under 0.05 eV Å."]}, "run_times": {"this_property": ["r²SCAN single point, 2 runs (8 atoms): 4 s (32 k-points) and 10 s (128 k-points) on 4 vCPUs (AMD EPYC).", "r²SCAN single point with band energies, 2 runs (8 atoms, 32 k-points): 8 s (bands at 8 k-points) and 11 s (bands at 19 k-points) on 4 vCPUs (AMD EPYC).", "r²SCAN+SOC single point with band energies (8 atoms, 32 k-points, with a search for the band edges over many further k-points): 25 s on 16 vCPUs (AMD EPYC).", "Together these used 8.9 vCPU-minutes."]}}